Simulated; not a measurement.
{"formula": "Ti4Co2Al5", "space_group": "P2/m", "property": "altermagnetism and spin splitting", "method": {"name": "r²SCAN", "program": "dft", "known_error": "Its classing of a given order agreed with a second analysis for all 137 antiferromagnets in our tests, so it is as sure as the calculated order and structure."}, "notes": ["In the calculated order, spins are opposed in all of the Co–Co pairs at 2.50 Å and in none at 2.95 Å. The real crystal's pattern can be another.", "The remaining notes are on the crystal's structure and ground state.", "r²SCAN puts the magnetic metals Cr, Fe and Co too low in energy beside many of their compounds, so one that has been made can seem unstable, most of all where that element is among its competing phases.", "r²SCAN can give a metal moments that are too large, or that the real one lacks, and can choose the wrong order."], "values": {"is_altermagnet": false, "largest_spin_moment_within_a_sphere_μB": 0.74}, "structure": {"cell": {"a": 6.807, "b": 2.952, "c": 8.4, "beta": 94.61}, "sites": [["Ti", "2m", 0.2851, 0, 0.562], ["Ti", "2m", 0.3175, 0, 0.1434], ["Co", "2n", 0.4221, 0.5, 0.3602], ["Al", "1b", 0, 0.5, 0], ["Al", "2n", 0.0425, 0.5, 0.3279], ["Al", "2n", 0.3364, 0.5, 0.8557]], "relaxed_in": "r²SCAN", "starting_structure": "a calculated one from the Open Quantum Materials Database"}, "ground_state": {"method": "r²SCAN", "program": "dft", "energy_above_hull_meV_per_atom": 106, "magnetic_order": "antiferromagnetic"}, "notes_on_the_results": {"notes": ["It isn't an altermagnet, since a translation takes one spin's atoms to the other's, which makes the two spins' bands the same at every k-point. None of the orders that were searched is one."]}}